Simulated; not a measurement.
{"formula": "AgMgRhF6", "space_group": "P-31c", "property": "refractive index and optical absorption", "method": {"name": "r²SCAN by independent particles, moved to HSE06's gap, without excitons, local fields, phonons or spin–orbit coupling", "program": "dft", "known_error": "In our tests on 54 crystals with direct gaps over 1.2 eV, it missed the refractive index measured below the gap by 3% on average, while Abbe numbers were about a quarter too high, and absorption near the edge was often only half the measured."}, "notes": ["If this gap lies between the filled and the empty d levels of Rh, excitations within that shell can absorb light far below it.", "The onsets share the error of HSE06's gap. In our tests on 13 compounds of Ru, Rh or Os without moments, to which it gave under 2.3 eV, HSE06's gap was always wider than the measured one, by 0.35 eV on average.", "Coordinates of k are in the reciprocal axes of the conventional cell.", "The remaining notes are on the crystal's structure and ground state.", "r²SCAN puts Cu's and Ag's filled d levels too high, so such a compound's gap is typically 1 to 2 eV too narrow, and can close."], "values": {"refractive_index_at_long_wavelengths": 1.64, "electronic_permittivity": 2.68, "refractive_index_at_589_nm": 1.67, "refractive_index_at_589_nm_by_polarisation": {"across c": 1.68, "along c": 1.67}, "birefringence_at_long_wavelengths": 0.015, "birefringence_at_589_nm": 0.011, "abbe_number": 22, "onset_of_direct_absorption_at_1_per_μm_eV": 4.02, "onset_above_band_gap_eV": 0.08, "onset_of_direct_absorption_at_10_per_μm_eV": 4.06, "direct_absorption_at_589_nm_per_μm": 0, "efficiency_of_an_ideal_solar_cell_0.5_μm_thick_by_direct_absorption_percent": 0.0}, "structure": {"cell": {"a": 5.255, "c": 10.422}, "sites": [["Ag", "2b", 0, 0, 0], ["Mg", "2c", "1/3", "2/3", 0.25], ["Rh", "2d", "2/3", "1/3", 0.25], ["F", "12i", 0.0013, 0.3598, 0.648]], "relaxed_in": "r²SCAN", "starting_structure": "a calculated one from the Alexandria database"}, "ground_state": {"method": "r²SCAN", "program": "dft", "energy_above_hull_meV_per_atom": 30, "magnetic_order": "none"}, "notes_on_the_results": {"notes": ["Every transition is moved up by 1.70 eV, which makes the least direct gap 4.02 eV, as in HSE06. The band gap in HSE06 is 3.94 eV, and without phonons nothing is absorbed between the two.", "The transition across r²SCAN's least direct gap, at a point near k = (0.22, 0.22, 0.49), is weak: its Kane energy 2|p|²/m is 0.02 eV, as a mean over polarisations (0.00 across c and 0.06 along c). No transition at that point up to 3.0 eV higher has a mean Kane energy of 1 eV. But absorption is strong just above that gap, so the transition across the least direct gap doesn't describe the edge.", "The polarisations' onsets lie close together: their spread, from where one reaches 1 per μm to where all do, is 0.01 eV.", "Up to 11 eV, the mean ε₂, smoothed, has peaks of 2.6 at 4.2 eV, 1.3 at 5.1 eV and 4.2 at 9.0 eV."]}, "run_times": {"this_property": ["HSE06 single point with band energies (18 atoms, 48 k-points, bands at 4 k-points): 49 s on 16 vCPUs (AMD EPYC).", "r²SCAN single point with independent-particle optics, 2 runs (18 atoms, 75 k-points): 14 s (1 k-point for the optics, 36 empty bands) and 5.7 min (64 empty bands) on 4 vCPUs (AMD EPYC).", "Together these used 37 vCPU-minutes."]}}